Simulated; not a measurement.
{"formula": "Zr2IrCu", "space_group": "Fm-3m", "property": "relaxed structure and formation energy", "method": {"name": "r²SCAN", "program": "dft", "known_error": "On alloys and other crystals with few anions or none in our tests, it missed measured formation enthalpies by 0.05 eV per atom and volumes by 1.5% on average. Its competing phases and elements may have used any of our builds. Put on one zero, their energies agreed within 0.13 meV per atom in nine of ten, but about one magnetic run in fifty ended in another state."}, "notes": ["A learned potential took the relaxation's first steps, and DFT finished it. No distortion of lower symmetry was looked for, except any that an order of spins or orbitals brings, so the crystal may be unstable against one.", "The values with spin–orbit coupling rest on a further run, with no atom moved. All the others leave it out.", "The hull is built from a list of measured and predicted phases of these elements, in the same method. Most of those were relaxed by a learned potential and then loosely by DFT, which in a few left the potential's cell as it was.", "In our tests the cohesive energies of 22 transition metals missed by 0.4 eV per atom on average, and a compound carries its elements' errors in proportion.", "The states at the Fermi level are averaged over about 0.1 eV.", "The formation energy is relative to ω-Zr (lower in r²SCAN than its usual form), fcc Ir and fcc Cu."], "values": {"formation_energy_eV_per_atom": -0.55, "energy_above_hull_meV_per_atom": 90, "cohesive_energy_eV_per_atom": 6.15, "band_gap_eV": 0.0, "states_at_fermi_level_per_eV_per_atom": 0.78, "unenhanced_sommerfeld_coefficient_mJ_per_K2_per_mol_of_atoms": 1.85, "density_g_per_cm3": 10.32, "volume_Å3_per_atom": 17.62, "magnetic_order": "none", "formation_energy_with_spin_orbit_eV_per_atom": -0.552, "band_gap_with_spin_orbit_eV": 0.0, "states_at_fermi_level_with_spin_orbit_per_eV_per_atom": 0.82, "dimensions_of_bonding": 3, "is_polar": false, "nearest_neighbours_Å": {"Zr–Cu": 2.84, "Zr–Ir": 2.84}, "neighbours": {"Zr": "4 Cu at 2.84 Å, 4 Ir at 2.84 Å and 6 Zr at 3.28 Å", "Ir": "8 Zr at 2.84 Å and 6 Cu at 3.28 Å", "Cu": "8 Zr at 2.84 Å and 6 Ir at 3.28 Å"}, "lowest_mixture_of_other_formulas": [{"formula": "Zr5Ir3", "space_group": "P6_122", "share_of_atoms": 0.549, "formation_energy_eV_per_atom": -0.825, "structure_is_from": "the Materials Project"}, {"formula": "Zr14Cu51", "space_group": "P-6", "share_of_atoms": 0.319, "formation_energy_eV_per_atom": -0.176, "structure_is_from": "the Materials Project"}, {"formula": "Zr2Ir", "space_group": "Pnma", "share_of_atoms": 0.132, "formation_energy_eV_per_atom": -0.765, "structure_is_from": "Alexandria"}], "energy_above_that_mixture_meV_per_atom": 61}, "structure": {"cell": {"a": 6.557}, "sites": [["Zr", "8c", 0.25, 0.25, 0.25], ["Ir", "4a", 0, 0, 0], ["Cu", "4b", 0.5, 0.5, 0.5]], "relaxed_in": "r²SCAN", "before_relaxation": {"source": "a calculated one from the Alexandria database", "space_group": "Fm-3m", "cell": {"a": 6.597}, "sites": [["Zr", "8c", 0.25, 0.25, 0.25], ["Ir", "4a", 0, 0, 0], ["Cu", "4b", 0.5, 0.5, 0.5]]}}, "notes_on_the_results": {"notes": ["The crystal lies 90 meV per atom above another structure of this formula, one from Alexandria in space group P2_1/m. That structure has a formation energy of −0.639 eV per atom and 18.0 Å³ per atom, and is listed with 8 atoms in its primitive cell. On its own mesh of k-points, that structure's gap is zero in r²SCAN.", "The relaxed crystal is itself among the listed phases, one built by analogy.", "No lower state came from starting with parallel or opposed spins. The first, coarse run had moments, which died in the relaxation."]}, "run_times": {"relaxation_and_ground_state": ["The learned potential PET-MAD, first guess at the structure, which DFT may not use (4 atoms): 11 s on 4 vCPUs (Intel Xeon).", "r²SCAN single point, 11 runs: from 4 s (4 atoms, 432 k-points, light settings) to 25 s (8 atoms, 256 k-points, spin-polarised, light settings) on 4 vCPUs (Intel Xeon), summing to 2.0 min.", "r²SCAN relaxation, 3 runs (4 atoms, 4 steps): from 11 s to 19 s (both of those: 8×8×8 k-mesh, spin-polarised) on 4 vCPUs (Intel Xeon), summing to 42 s.", "r²SCAN single point with band energies (4 atoms, 9×9×9 k-mesh, bands at 108 k-points): 10 s on 4 vCPUs (Intel Xeon).", "r²SCAN single point with density of states (4 atoms, 2,000 k-points): 14 s on 4 vCPUs (Intel Xeon).", "r²SCAN+SOC single point with density of states (4 atoms, 2,000 k-points): 9 s on 16 vCPUs (Intel Xeon).", "Together these used 15 vCPU-minutes."]}}